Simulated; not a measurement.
{"formula": "Sr6Sb3As", "space_group": "P2_1/c", "property": "spin–orbit splittings at the band edges", "method": {"name": "r²SCAN with spin–orbit coupling", "program": "dft", "known_error": "In our tests on 11 semiconductors with no atom heavier than tellurium, r²SCAN's split-off energies were typically 5% under the measured ones (in Carrier and Wei, arXiv:cond-mat/0403409), while its gaps are usually too narrow, and its spin splittings have had only one test against measurement (Sakano et al., arXiv:1205.3005)."}, "notes": ["The bands, and so the gap, were made self-consistent with spin–orbit coupling, with no atom moved.", "The crystal has an inversion, which with time reversal keeps every level twofold, so no band's spins are split.", "The remaining notes are on the crystal's structure and ground state.", "The gap in r²SCAN+rVV10 is typically 20 to 30% too narrow, by our tests."], "caution": "Some of these results are doubtful; see the notes after them.", "values": {"r²SCAN_gap_without_the_coupling_eV": 1.25, "r²SCAN_gap_with_the_coupling_eV": 1.19, "valence_top_at": "Γ", "conduction_bottom_at": "Γ", "valence_spin_splitting_meV": 0, "valence_spin_splitting_coefficient_α_eV_Å": 0, "conduction_spin_splitting_meV": 0, "conduction_spin_splitting_coefficient_α_eV_Å": 0}, "structure": {"cell": {"a": 8.026, "b": 8.586, "c": 13.899, "beta": 124.9}, "sites": [["Sr", "4e", 0.1259, 0.1821, 0.4335], ["Sr", "4e", 0.2469, 0.6971, 0.4258], ["Sr", "4e", 0.4017, 0.0725, 0.257], ["Sb", "2a", 0, 0, 0], ["Sb", "4e", 0.2219, 0.0777, 0.7475], ["As", "2d", 0.5, 0, 0.5]], "relaxed_in": "r²SCAN+rVV10", "starting_structure": "a calculated one from the Alexandria database"}, "ground_state": {"method": "r²SCAN+rVV10", "program": "dft", "energy_above_hull_meV_per_atom": 61, "magnetic_order": "none"}, "notes_on_the_results": {"notes": ["Without the coupling, the valence edge at Γ has three levels within 211 meV. With it, the second pair of levels there lies 100 meV lower than the first, and the third 265 meV lower. The closest fit to one threefold level has a split-off energy of 152 meV. That doesn't count as a value, since without the coupling another level lies only 96 meV beyond them, and may be among those pairs.", "Without the coupling, the conduction edge isn't a threefold level that lies clear of the other bands, so it gets no split-off energy."]}, "run_times": {"this_property": ["r²SCAN single point (20 atoms, 12 k-points): 27 s on 4 vCPUs (Intel Xeon).", "r²SCAN single point (20 atoms, 60 k-points): 10 s on 16 vCPUs (AMD EPYC).", "r²SCAN single point with band energies, 2 runs (20 atoms, 12 k-points): 6 s (bands at 10 k-points) and 23 s (bands at 55 k-points) on 16 vCPUs.", "r²SCAN+SOC single point with band energies (20 atoms, 12 k-points, with a search for the band edges over many further k-points): 26 s on 16 vCPUs (AMD EPYC).", "Together these used 19 vCPU-minutes."]}}